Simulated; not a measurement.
{"formula": "Eu4PdPt3", "space_group": "Pmm2", "property": "electric field gradients and quadrupole couplings", "method": {"name": "r²SCAN", "program": "our DFT code", "known_error": "These runs use our DFT code's usual PAW data, as the ground state did."}, "notes": ["The gradients are for atoms at rest. Vzz is the tensor's principal value of largest size. A coupling is the size of eQVzz/h, for the isotope's tabulated quadrupole moment Q (Stone, IAEA, INDC(NDS)-0833, 2021). A site's number counts its element's sites in the structure's order.", "Spin–orbit coupling is left out, which can move the gradients at and beside Eu and Pt. In our tests it moved some heavy elements' by next to nothing, and Bi's in Bi₂Se₃ by over half.", "We haven't compared a gradient at Eu with measurement, so the known error doesn't cover it.", "The gradients are those of the magnetic state, whose order, uneven filling of the orbitals or slight distortion can give a site a gradient or an asymmetry that the structure's symmetry forbids. Where it makes a site's atoms differ, the largest is given. An NQR line leaves out the hyperfine field of that order, which would split it.", "The remaining notes are on the crystal's structure and ground state.", "r²SCAN puts Eu's filled 4f levels too high, which narrows the gap of a compound of divalent Eu or closes it, and its volume can be 5% too small. It also binds trivalent Eu too weakly, by about 0.6 eV for each Eu atom beyond its usual error, in our test against measurement.", "r²SCAN can choose the wrong magnetic order in a metal."], "structure": {"cell": {"a": 4.019, "b": 4.407, "c": 10.999}, "sites": [["Eu", "1a", 0, 0, 0], ["Eu", "1b", 0, 0.5, 0.277], ["Eu", "1c", 0.5, 0, 0.4944], ["Eu", "1d", 0.5, 0.5, 0.7764], ["Pd", "1a", 0, 0, 0.7163], ["Pt", "1b", 0, 0.5, 0.5561], ["Pt", "1c", 0.5, 0, 0.2189], ["Pt", "1d", 0.5, 0.5, 0.0543]], "relaxed_in": "r²SCAN", "starting_structure": "a guess, made by putting other elements into another crystal's structure, and relaxing or resizing it with learned potentials"}, "values": {"sites": {"Eu1": {"Vzz_1e21_V_per_m2": -2.09, "asymmetry": 0.2, "isotope": "151Eu", "quadrupole_coupling_size_MHz": 45.7, "highest_NQR_line_MHz": 13.6}, "Eu2": {"Vzz_1e21_V_per_m2": 1.46, "asymmetry": 0.75, "isotope": "151Eu", "quadrupole_coupling_size_MHz": 32.0, "highest_NQR_line_MHz": 8.82}, "Eu3": {"Vzz_1e21_V_per_m2": 1.4, "asymmetry": 0.39, "isotope": "151Eu", "quadrupole_coupling_size_MHz": 30.5, "highest_NQR_line_MHz": 8.89}, "Eu4": {"Vzz_1e21_V_per_m2": -3.12, "asymmetry": 0.62, "isotope": "151Eu", "quadrupole_coupling_size_MHz": 68.2, "highest_NQR_line_MHz": 19.2}, "Pd": {"Vzz_1e21_V_per_m2": 6.35, "asymmetry": 0.2, "isotope": "105Pd", "quadrupole_coupling_size_MHz": 101, "highest_NQR_line_MHz": 30.1}, "Pt1": {"Vzz_1e21_V_per_m2": 16.9, "asymmetry": 0.31, "Vzz_axis": "along a"}, "Pt2": {"Vzz_1e21_V_per_m2": 16.5, "asymmetry": 0.34, "Vzz_axis": "along a"}, "Pt3": {"Vzz_1e21_V_per_m2": 16.4, "asymmetry": 0.17, "Vzz_axis": "along a"}}}, "ground_state": {"method": "r²SCAN", "program": "our DFT code", "energy_above_hull_meV_per_atom": 1, "magnetic_order": "ferromagnetic"}, "notes_on_the_results": {"notes": ["By Löwdin's projections in our DFT code, Pt1's d orbitals hold 9.12 electrons, and dxy + dx²−y² − (dxz + dyz)/2 − dz² is −0.02, with z along the axis of Vzz; Pt2's d orbitals hold 9.11 electrons, and dxy + dx²−y² − (dxz + dyz)/2 − dz² is −0.03, with z along the axis of Vzz; Pt3's d orbitals hold 9.11 electrons, and dxy + dx²−y² − (dxz + dyz)/2 − dz² is −0.03, with z along the axis of Vzz. These counts move charge from anions to cations, so they compare only between sites with like neighbours, and to about 0.03 electron. A positive imbalance makes Vzz more positive, but uneven p orbitals, which aren't counted, often outweigh it.", "The gradient at Pd, Pt1, Pt2 and Pt3 is what is left of large parts that cancel. In our repeats of gradients over 0.3 × 10²¹ V/m² that passed our other checks, our DFT code's and VASP's sizes differed by over a quarter at 3 of 36 sites of Pd.", "At Eu1, Eu2, Eu3, Eu4 and Pd, a coarser mesh of k-points may change the gradient by up to a quarter, or by 0.04 × 10²¹ V/m² where it is small.", "We haven't compared a gradient at Pt1, Pt2 and Pt3 with measurement, so the known error doesn't cover it."]}, "run_times": {"this_property": ["Our DFT code, r²SCAN single point with electric field gradients (8 atoms, 2,100 k-points, spin-polarised): 3.5 min on 16 vCPUs (Intel Xeon).", "Our DFT code, r²SCAN single point with electric field gradients on a coarser k-mesh as a check (8 atoms, 880 k-points, spin-polarised): 94 s on 16 vCPUs (Intel Xeon).", "Our DFT code, r²SCAN single point (8 atoms, 504 k-points, spin-polarised): 3.4 min on 16 vCPUs (Intel Xeon).", "Together these used 2.2 vCPU-hours."]}}